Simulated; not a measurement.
{"formula": "Ce3ThPu2N6", "space_group": "C2/m", "property": "relaxed structure and formation energy", "method": {"name": "r²SCAN", "program": "dft", "known_error": "On compounds of Pa to Cm in our tests, with or without rVV10, it missed over 50 measured formation enthalpies by 0.07 to 0.08 eV per atom and 147 volumes by 2.2% on average."}, "notes": ["A learned potential took the relaxation's first steps, and DFT finished it. No distortion of lower symmetry was looked for, except any that an order of spins or orbitals brings, so the crystal may be unstable against one.", "The values with spin–orbit coupling rest on a further run, with no atom moved and the spins started along c. All the others leave it out. With Pa to Cm we haven't tested the coupling's effect on the formation energy against measurement, and it can differ much between functionals and between programs.", "The hull is built from a list of measured and predicted phases of these elements, in the same method. Most of those were relaxed by a learned potential and then loosely by DFT, which in a few left the potential's cell as it was.", "In our tests the cohesive energies of Th to Cm missed by up to 1 eV per atom.", "The density takes Pu's mass number as 244.", "The states at the Fermi level are averaged over about 0.1 eV.", "A label such as Ce1 counts that element's sites, in the structure's order.", "The formation energy is relative to fcc Ce, fcc Th, distorted δ-Pu (not its usual form, antiferromagnetic in r²SCAN, unlike the real metal) and N₂ molecules.", "Our list of phases has no other structure of this formula, so none was compared.", "r²SCAN leaves the 4f electron of trivalent Ce at the Fermi level, which can make an insulator a metal. A partly filled 4f shell has several states in r²SCAN, and a calculation can end in one that is up to 0.1 eV per atom above the lowest.", "A partly filled 5f shell has several states in r²SCAN, and a calculation can end in one that is up to 0.1 eV per atom above the lowest, with another gap and another ranking of the magnetic orders. In our tests, r²SCAN's volumes for metals with moments on plutonium ran from 6% too small to 10% too large.", "The moments on plutonium are the spins alone, without the orbital moment, which opposes the spin and is usually as large or larger. The real moments on plutonium, and their order, may be quite different, and in many such metals they vanish. With five 5f electrons plutonium's real moment is about 1 μB at most, and with six it is zero, so a larger spin here doesn't mean a larger real moment.", "Thorium and plutonium have no stable isotopes, so this crystal is radioactive.", "DFT can miss strong correlation in the 5f bands of plutonium, so the real states at the Fermi level may be quite different.", "r²SCAN can give a metal moments that are too large, or that the real one lacks, and can choose the wrong order.", "The moment on Ce is the spin alone, without the orbital moment, which opposes the spin and is usually larger."], "values": {"formation_energy_eV_per_atom": -1.663, "energy_above_hull_meV_per_atom": 17, "cohesive_energy_eV_per_atom": 6.09, "band_gap_eV": 0.0, "states_at_fermi_level_per_eV_per_atom": 0.72, "unenhanced_sommerfeld_coefficient_mJ_per_K2_per_mol_of_atoms": 1.69, "density_g_per_cm3": 10.44, "volume_Å3_per_atom": 16.24, "magnetic_order": "antiferromagnetic", "kind_of_order_is_decided_in_this_method": true, "net_moment_μB_per_formula_unit": 0.0, "formation_energy_with_spin_orbit_eV_per_atom": -1.673, "band_gap_with_spin_orbit_eV": 0.0, "states_at_fermi_level_with_spin_orbit_per_eV_per_atom": 0.69, "dimensions_of_bonding": 3, "is_polar": false, "nearest_neighbours_Å": {"Pu–N": 2.51, "Ce–N": 2.52, "Th–N": 2.53}, "neighbours": {"Ce1": "6 N (2 at 2.53 and 4 at 2.55 Å), 6 Ce (2 at 3.56 and 4 at 3.58 Å), 4 Pu at 3.58 Å and 2 Th at 3.59 Å [CeN₆ octahedron]", "Ce2": "6 N (2 at 2.52, 2 at 2.55 and 2 at 2.56 Å), 6 Ce (3 at 3.56, 2 at 3.58 and 1 at 3.61 Å), 4 Pu (2 at 3.58 and 2 at 3.59 Å) and 2 Th at 3.59 Å [CeN₆ octahedron]", "Th": "6 N (2 at 2.53 and 4 at 2.54 Å), 6 Pu at 3.58 Å and 6 Ce at 3.59 Å [ThN₆ octahedron]", "Pu": "6 N (2 at 2.51 and 4 at 2.52 Å), 3 Pu (1 at 3.57 and 2 at 3.58 Å), 3 Th at 3.58 Å and 6 Ce (4 at 3.58 and 2 at 3.59 Å) [PuN₆ octahedron]", "N1": "2 Pu at 2.51 Å, 1 Th at 2.53 Å and 3 Ce (1 at 2.53 and 2 at 2.56 Å)", "N2": "2 Pu at 2.52 Å, 3 Ce (1 at 2.52 and 2 at 2.55 Å) and 1 Th at 2.54 Å"}, "lowest_mixture_of_other_formulas": [{"formula": "CePuN2", "space_group": "R-3m", "share_of_atoms": 0.5, "formation_energy_eV_per_atom": -1.648, "structure_is_by_analogy": true}, {"formula": "Ce3ThN4", "space_group": "Pm-3m", "share_of_atoms": 0.333, "formation_energy_eV_per_atom": -1.724, "structure_is_from": "Alexandria"}, {"formula": "ThPuN2", "space_group": "R-3m", "share_of_atoms": 0.167, "formation_energy_eV_per_atom": -1.684, "structure_is_by_analogy": true}], "energy_above_that_mixture_meV_per_atom": 17}, "structure": {"cell": {"a": 6.197, "b": 10.732, "c": 6.212, "beta": 109.4}, "sites": [["Ce", "2a", 0, 0, 0], ["Ce", "4g", 0, 0.332, 0], ["Th", "2d", 0, 0.5, 0.5], ["Pu", "4h", 0, 0.1665, 0.5], ["N", "4i", 0.2457, 0, 0.7455], ["N", "8j", 0.2496, 0.1679, 0.2525]], "relaxed_in": "r²SCAN", "before_relaxation": {"source": "a calculated one from the Alexandria database", "space_group": "C2/m", "cell": {"a": 6.173, "b": 10.685, "c": 6.17, "beta": 109.48}, "sites": [["Ce", "2a", 0, 0, 0], ["Ce", "4g", 0, 0.3325, 0], ["Th", "2d", 0, 0.5, 0.5], ["Pu", "4h", 0, 0.1667, 0.5], ["N", "4i", 0.2397, 0, 0.7427], ["N", "8j", 0.2481, 0.1704, 0.2556]]}}, "notes_on_the_results": {"notes": ["Through its 6 N, each Ce shares edges with 6 Ce, 2 Th and 4 Pu, and corners with 2 Th and 4 Pu. Through its 6 N, Th shares edges with 6 Ce and 6 Pu, and corners with 6 Ce. Through its 6 N, Pu shares edges with 6 Ce, 3 Th and 3 Pu, and corners with 6 Ce.", "In its magnetic order, a distortion shifts atoms by up to 0.02 Å, which is averaged out in the structure that is given. Before that averaging, Pu has 6 N at 2.49 to 2.54 Å; Ce2 has 6 N at 2.51 to 2.58 Å."]}, "run_times": {"relaxation_and_ground_state": ["The learned potential PET-OMat, first guess at the structure, which DFT may not use (12 atoms): 9 s on 4 vCPUs (AMD EPYC).", "r²SCAN single point (12 atoms, 60 k-points, spin-polarised): 49 s on 4 vCPUs (AMD EPYC).", "r²SCAN single point, 32 runs (spin-polarised): from 40 s (12 atoms, 288 k-points, light settings) to 15 min (24 atoms, 144 k-points, light settings) on 16 vCPUs, summing to 2.2 h.", "r²SCAN single point, 7 runs (spin-polarised, light settings): from 5.2 min to 28 min (both of those: 24 atoms, 144 k-points) on 32 vCPUs (Intel Xeon), summing to 94 min.", "r²SCAN relaxation, 4 runs (spin-polarised): from 2.2 min (12 atoms, 6×6×6 k-mesh, 8 steps) to 25 min (24 atoms, 108 k-points, 9 steps) on 16 vCPUs, summing to 40 min.", "r²SCAN relaxation (24 atoms, 108 k-points, spin-polarised, 7 steps): 18 min on 32 vCPUs (AMD EPYC).", "r²SCAN single point, with its SCF unconverged, 2 runs (24 atoms, 144 k-points, spin-polarised, light settings): 4.1 to 9.0 min each on 16 vCPUs.", "r²SCAN relaxation, with its SCF unconverged (24 atoms, 108 k-points, spin-polarised): 2.2 min on 16 vCPUs (AMD EPYC).", "r²SCAN single point with band energies (24 atoms, 256 k-points, bands at 180 k-points, spin-polarised): 5.0 min on 16 vCPUs (AMD EPYC).", "r²SCAN single point with density of states (24 atoms, 54 k-points, 432-point k-mesh for the density of states, spin-polarised): 1.8 min on 16 vCPUs (AMD EPYC).", "r²SCAN+SOC single point with density of states (24 atoms, 54 k-points, 432-point k-mesh for the density of states): 19 min on 16 vCPUs (AMD EPYC).", "Together these used 117 vCPU-hours."]}}